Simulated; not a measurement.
{"formula": "Ti2CoPt2CuZn2", "space_group": "P-4m2", "property": "altermagnetism and spin splitting", "method": {"name": "r²SCAN", "program": "dft", "known_error": "Its classing of a given order agreed with a second analysis for all 137 antiferromagnets in our tests, so it is as sure as the calculated order and structure."}, "notes": ["In the calculated order, spins are opposed in all of the Co–Co pairs at 4.28 Å and in none at 6.05 Å. The real crystal's pattern can be another.", "The values leave out spin–orbit coupling.", "The remaining notes are on the crystal's structure and ground state.", "r²SCAN can give a metal moments that are too large, or that the real one lacks, and can choose the wrong order."], "values": {"is_altermagnet": false, "largest_spin_moment_within_a_sphere_μB": 1.67}, "structure": {"cell": {"a": 4.277, "c": 6.096}, "sites": [["Ti", "2g", 0, 0.5, 0.2447], ["Co", "1a", 0, 0, 0], ["Pt", "1b", 0.5, 0.5, 0], ["Pt", "1d", 0, 0, 0.5], ["Cu", "1c", 0.5, 0.5, 0.5], ["Zn", "2g", 0, 0.5, 0.7498]], "relaxed_in": "r²SCAN", "starting_structure": "a calculated one from the Open Quantum Materials Database"}, "ground_state": {"method": "r²SCAN", "program": "dft", "energy_above_hull_meV_per_atom": 0, "magnetic_order": "antiferromagnetic"}, "notes_on_the_results": {"notes": ["It isn't an altermagnet, since a translation takes one spin's atoms to the other's, which makes the two spins' bands the same at every k-point. None of the orders that were searched is one."]}}